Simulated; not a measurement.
{"series": "Core levels after adsorption of the hydrides of group 15 on bare monoclinic ZrO₂(-111)", "what_changes": "the element", "about": "These values are gathered from the members' own records, and the series may have further members that aren't given here. A pair of members is compared in the methods that have both. The methods disagree on it if two put it in opposite orders, each by more than any stated margin, and it's otherwise too close to tell if one is within that margin. Signs are counted likewise. A percentage is null where the mean size is within the margin. Agreement between methods doesn't show that they're right.", "quantities": [{"quantity": "shift of the named atom's line from the free molecule's, in eV", "methods_and_checks": ["Plane-wave PAW DFT in VASP 6.6.1, as the difference of total energies with and without a core hole, corrected on a surface for the hole's periodic images. Each functional takes the same structure, which r²SCAN+rVV10 in our DFT code relaxed, mostly from a learned potential's proposal. Each element's binding energies are tied to one measured line, so the functionals' agreement on their size shows little, and it's their changes between members that test them. The runs have a frozen core, and on our test molecules r²SCAN's 2p shifts of Al, Si, P and S were on average 6 to 7% larger than all-electron PySCF's, by up to 0.6 eV, and some metals' were off by as large a share or more. A small shift whose initial- and final-state parts nearly cancel can be off by a larger one. A member with unlike atoms of an element gives the sort that its note names. Unless the quantity names an element, that atom can be of another element from one member to the next, as the one that binds comes first. Outside metals each face has its own zero, its vacuum level, so a change of binding energy between faces includes that of their potentials, and spectra wouldn't show it as it stands. Members can differ in their site and coverage, and their own records have the known errors."], "members": [{"member": "NH3", "note": "1s of N in NH3, bonded to 3 H, and to Zr of the surface; counted from free NH3's N bonded to 3 H; its sort is unchecked against measurements", "r²SCAN": -0.04, "HSE06": 0.02, "PBEsol": -0.1}, {"member": "PH3", "note": "2p3/2 of P in PH3, bonded to 3 H, and to Zr of the surface; counted from free PH3's P bonded to 3 H; its sort is unchecked against measurements", "r²SCAN": -0.53, "HSE06": -0.45, "PBEsol": -0.59}, {"member": "AsH3", "note": "3d5/2 of As in AsH3, bonded to 3 H, and to Zr of the surface; counted from free AsH3's As bonded to 3 H; its sort is unchecked against measurements", "r²SCAN": -0.54, "HSE06": -0.48, "PBEsol": -0.6}], "agreement": {"margin": 0.1, "all methods": {"on_each_member's_sign": {"agree": 2, "disagree": 0, "too_close_to_tell": 1}, "on_each_pair's_order": {"agree": 2, "disagree": 0, "too_close_to_tell": 1}}, "HSE06 against r²SCAN": {"on_each_member's_sign": {"agree": 2, "disagree": 0, "too_close_to_tell": 1}, "on_each_pair's_order": {"agree": 2, "disagree": 0, "too_close_to_tell": 1}, "mean_difference": 0.0667, "mean_absolute_difference_as_percent_of_the_mean_size": 18.0, "mean_absolute_difference_in_changes_between_members_as_percent_of_their_mean_size": 4.0}, "PBEsol against r²SCAN": {"on_each_member's_sign": {"agree": 2, "disagree": 0, "too_close_to_tell": 1}, "on_each_pair's_order": {"agree": 2, "disagree": 0, "too_close_to_tell": 1}, "mean_difference": -0.06, "mean_absolute_difference_as_percent_of_the_mean_size": 16.2, "mean_absolute_difference_in_changes_between_members_as_percent_of_their_mean_size": 0.0}}}, {"quantity": "shift from the substrate's own line, of a surface atom that the species has changed, in eV", "methods_and_checks": ["Plane-wave PAW DFT in VASP 6.6.1, as the difference of total energies with and without a core hole, corrected on a surface for the hole's periodic images. Each functional takes the same structure, which r²SCAN+rVV10 in our DFT code relaxed, mostly from a learned potential's proposal. Each element's binding energies are tied to one measured line, so the functionals' agreement on their size shows little, and it's their changes between members that test them. The runs have a frozen core, and on our test molecules r²SCAN's 2p shifts of Al, Si, P and S were on average 6 to 7% larger than all-electron PySCF's, by up to 0.6 eV, and some metals' were off by as large a share or more. A small shift whose initial- and final-state parts nearly cancel can be off by a larger one. A member with unlike atoms of an element gives the sort that its note names. Unless the quantity names an element, that atom can be of another element from one member to the next, as the one that binds comes first. Outside metals each face has its own zero, its vacuum level, so a change of binding energy between faces includes that of their potentials, and spectra wouldn't show it as it stands. Members can differ in their site and coverage, and their own records have the known errors."], "members": [{"member": "NH3", "note": "3d5/2 of surface Zr bonded to 6 O, and to N of the species; its sort is unchecked against measurements", "r²SCAN": 0.19, "HSE06": 0.2, "PBEsol": 0.16}, {"member": "PH3", "note": "3d5/2 of surface Zr bonded to 6 O, and to P of the species; its sort is unchecked against measurements", "r²SCAN": 0.12, "HSE06": 0.13, "PBEsol": 0.1}, {"member": "AsH3", "note": "3d5/2 of surface Zr bonded to 6 O, and to As of the species; its sort is unchecked against measurements", "r²SCAN": 0.13, "HSE06": 0.13, "PBEsol": 0.11}], "agreement": {"margin": 0.1, "all methods": {"on_each_member's_sign": {"agree": 2, "disagree": 0, "too_close_to_tell": 1}, "on_each_pair's_order": {"agree": 0, "disagree": 0, "too_close_to_tell": 3}}, "HSE06 against r²SCAN": {"on_each_member's_sign": {"agree": 3, "disagree": 0}, "on_each_pair's_order": {"agree": 0, "disagree": 0, "too_close_to_tell": 3}, "mean_difference": 0.00667, "mean_absolute_difference_as_percent_of_the_mean_size": 4.5, "mean_absolute_difference_in_changes_between_members_as_percent_of_their_mean_size": null}, "PBEsol against r²SCAN": {"on_each_member's_sign": {"agree": 2, "disagree": 0, "too_close_to_tell": 1}, "on_each_pair's_order": {"agree": 0, "disagree": 0, "too_close_to_tell": 3}, "mean_difference": -0.0233, "mean_absolute_difference_as_percent_of_the_mean_size": 15.9, "mean_absolute_difference_in_changes_between_members_as_percent_of_their_mean_size": null}}}]}